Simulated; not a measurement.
{"formula": "Mg3In2Sn4", "space_group": "C2/m", "property": "orbital make-up of the electronic states", "method": {"name": "r²SCAN, with Löwdin's projections of the states", "program": "our DFT code", "known_error": "In our tests on 61 crystals, our DFT code and VASP agreed within 0.05 eV on a centre and 1 point on a share nine times in ten, but another choice of orbitals often changes a share by 10 to 60% of itself, and typically moves a centre by 0.1 eV, or by 0.3 for an early metal's d and 0.7 for a metal's p."}, "notes": ["Our DFT code projects the states on free atoms' orbitals, made orthogonal by Löwdin's method, and our own script averages over energy, so counts and shares are approximate.", "A shell's centre is the mean energy of the middle 80% of its filled states, over all its element's atoms, and its marks are the means around their 10% and 90% points. Its count includes its share of the bonds, so a formally empty shell has one too.", "Energies are from the Fermi level, and states are counted down to −17 eV. A shell may have gaps between its marks, so its centre is a mean and needn't be a level. Weight in a distant band can pull a mark far out, and the centre too.", "Densities of states are of both spins, and are converged to about 5%, except beside narrow peaks and in dips. Those at the Fermi level are averaged over about 0.1 eV, so beside a steep edge they take in its tail.", "The rest of the states lies in shells that aren't named, such as most elements' outer s, or in no orbital, as between the atoms. Most metals' empty p shells aren't projected on, so their neighbours' counts and shares take in part of that weight.", "These states are calculated without spin–orbit coupling, which would split In 5p and Sn 5p.", "The remaining notes are on the crystal's structure and ground state.", "r²SCAN puts grey tin, the reference for Sn, about 0.1 eV per atom too far below white tin, the metal (against the real difference in Mehl et al., arXiv:2010.07168). So a metal's formation energy can be about 0.1 eV too high for each Sn atom, as our fit to measured intermetallics also finds, with a wide scatter. That changes its energy above the hull only where elemental Sn is a competing phase."], "values": {"filled_shells": {"In 5s": {"electrons_per_atom": 1.5, "centre_eV": -4.84, "lower_mark_eV": -8.9, "upper_mark_eV": -1.0}, "In 5p": {"electrons_per_atom": 2.1, "centre_eV": -3.82, "lower_mark_eV": -8.8, "upper_mark_eV": -0.7}, "Sn 5s": {"electrons_per_atom": 1.7, "centre_eV": -6.85, "lower_mark_eV": -9.7, "upper_mark_eV": -1.9}, "Sn 5p": {"electrons_per_atom": 2.9, "centre_eV": -3.08, "lower_mark_eV": -7.2, "upper_mark_eV": -0.6}}, "states_at_the_fermi_level_per_eV_per_atom": 0.42, "mean_states_per_eV_per_atom_in_ranges_from_the_fermi_level": {"−1.5 to 0 eV": 0.41, "−0.3 to 0 eV": 0.43, "0 to 0.3 eV": 0.44, "0 to 1.5 eV": 0.44}, "shares_at_the_fermi_level_percent": {"Sn 5p": 47, "In 5p": 19, "Sn 5s": 9, "In 5s": 8, "the rest": 17}, "states_at_the_fermi_level_per_eV_per_atom_of_its_element": {"In 5s": 0.15, "In 5p": 0.35, "Sn 5s": 0.084, "Sn 5p": 0.44}}, "structure": {"cell": {"a": 10.338, "b": 4.46, "c": 10.097, "beta": 107.65}, "sites": [["Mg", "2a", 0, 0, 0], ["Mg", "4i", 0.3371, 0, 0.4349], ["In", "4i", 0.3295, 0, 0.7718], ["Sn", "4i", 0.0205, 0, 0.3508], ["Sn", "4i", 0.3351, 0, 0.1069]], "relaxed_in": "r²SCAN", "starting_structure": "a calculated one from the Alexandria database"}, "ground_state": {"method": "r²SCAN", "program": "our DFT code", "energy_above_hull_meV_per_atom": 132, "magnetic_order": "none"}, "notes_on_the_results": {"notes": ["Within 1.5 eV of the Fermi level the density of states, per eV and atom and averaged over about 0.1 eV, is highest (0.49) at +1.40 eV. Within 1.5 eV of the Fermi level it is lowest (0.38) at −1.00 eV."]}, "run_times": {"this_property": ["Our DFT code, r²SCAN single point with density of states (9 atoms, 324 k-points, 1,792-point k-mesh for the density of states): 32 s on 16 vCPUs (AMD EPYC)."]}}